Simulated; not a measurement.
{"formula": "Sc7Sn", "space_group": "Fm-3m", "property": "magnetic ground state among collinear orders", "method": {"name": "r²SCAN", "program": "dft", "known_error": "On metals with no moment on V to Ni or in an f shell in our tests, it told rightly whether a magnet has a net moment or is an antiferromagnet in 4 of 7, gave moments to 7 of 18 that have no magnetic order, and made weak magnets' moments several times too large. Its competing phases and elements may have used any of our builds. Put on one zero, their energies agreed within 0.13 meV per atom in nine of ten, but about one magnetic run in fifty ended in another state."}, "notes": ["The moments are spins alone, and a site's is that within a sphere whose radius is about 0.4 of its atom's shortest bond.", "A label such as Sc2 counts that element's sites, in the structure's order.", "The values with spin–orbit coupling rest on a further run, with no atom moved and the spins started along c. All the others leave it out.", "r²SCAN can give a metal moments that are too large, or that the real one lacks, and can choose the wrong order."], "caution": "Some of these results are doubtful; see the notes after them.", "structure": {"cell": {"a": 9.171}, "sites": [["Sc", "4a", 0, 0, 0], ["Sc", "24d", 0, 0.25, 0.25], ["Sn", "4b", 0.5, 0.5, 0.5]], "relaxed_in": "r²SCAN", "starting_structure": "a calculated one from the Alexandria database"}, "values": {"magnetic_order": "antiferromagnetic", "kind_of_order_is_decided_in_this_method": false, "net_moment_μB_per_formula_unit": 0.0, "site_moments_μB": {"Sc2": [0.49, -0.49, 0.0], "Sn": [0.04, -0.04]}, "with_spin_orbit": {"sizes_of_spin_moments_μB": {"Sc": {"from": 0.0, "to": 0.51}}}, "without_it_on_the_same_k_points": {"sizes_of_spin_moments_μB": {"Sc": {"from": 0.0, "to": 0.51}}}, "list_of_orders": [{"order": "the ground state's order (spins opposed in 1/3 of the Sc2–Sc2 pairs at 4.59 Å)", "energy_meV_per_magnetic_atom": -4.2}, {"order": "parallel spins (0.3 μB on Sc)", "energy_meV_per_magnetic_atom": 0}, {"order": "spins opposed in 1/3 of the Sc2–Sc2 pairs at 4.59 Å and all at 5.62 Å", "energy_meV_per_magnetic_atom": 50}, {"order": "no moments", "energy_meV_per_magnetic_atom": 61}]}, "ground_state": {"method": "r²SCAN", "program": "dft", "energy_above_hull_meV_per_atom": 96}, "notes_on_the_results": {"notes": ["By their coarse meshes of k-points, the list's energies can be several meV off.", "The magnetic order is undecided, since the lowest states are too close to rank with confidence. One of them has a net moment of 2.6 μB per formula unit, and the values are for another. Spins are opposed in 1/3 of the Sc2–Sc2 pairs at 4.59 Å and in 2/3 at 6.48 Å. The spins form alternating (100) layers, 4.6 Å apart.", "This is the lowest state found from 11 collinear starts. The list's distances and energies, per magnetic atom, are from rougher runs with fewer k-points, on the structure relaxed from parallel spins. With the full k-points, and relaxed only where that promised a gain, this state lies 3.4 meV per magnetic atom below parallel spins. Relaxing this order promised next to no gain, so its structure is the one to which the parallel start relaxed. The atoms that count as magnetic here are 2/7 of the Sc."]}}